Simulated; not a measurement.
{"formula": "LaY2Rh3", "space_group": "P-3m1", "property": "orbital make-up of the electronic states", "method": {"name": "r²SCAN, with Löwdin's projections of the states", "program": "our DFT code", "known_error": "In our tests on 61 crystals, our DFT code and VASP agreed within 0.05 eV on a centre and 1 point on a share nine times in ten, but another choice of orbitals often changes a share by 10 to 60% of itself, and typically moves a centre by 0.1 eV, or by 0.3 for an early metal's d and 0.7 for a metal's p."}, "notes": ["Our DFT code projects the states on free atoms' orbitals, made orthogonal by Löwdin's method, and our own script averages over energy, so counts and shares are approximate.", "A shell's centre is the mean energy of the middle 80% of its filled states, over all its element's atoms, and its marks are the means around their 10% and 90% points. Its count includes its share of the bonds, so a formally empty shell has one too.", "Energies are from the Fermi level, and states are counted down to −12 eV, or −17 for La 5d and Y 4d. A shell may have gaps between its marks, so its centre is a mean and needn't be a level. Weight in a distant band can pull a mark far out, and the centre too.", "Densities of states are of both spins, and are converged to about 5%, except beside narrow peaks and in dips. Those at the Fermi level are averaged over about 0.1 eV, so beside a steep edge they take in its tail.", "The rest of the states lies in shells that aren't named, such as most elements' outer s, or in no orbital, as between the atoms. Most metals' empty p shells aren't projected on, so their neighbours' counts and shares take in part of that weight.", "The d shells of La and Y are wide enough to take in part of the neighbours' states, so their weight in the filled states and at the Fermi level can be too high.", "The f shell of La is empty in the free atom, so its count is mixed in from other states, and its weight in the filled states and at the Fermi level depends much on the projection."], "structure": {"cell": {"a": 4.91, "c": 6.027}, "sites": [["La", "1a", 0, 0, 0], ["Y", "2d", "1/3", "2/3", 0.3386], ["Rh", "1b", 0, 0, 0.5], ["Rh", "2d", "1/3", "2/3", 0.8235]], "relaxed_in": "r²SCAN", "starting_structure": "a calculated one from the Alexandria database"}, "values": {"filled_shells": {"La 5d": {"electrons_per_atom": 2.2, "centre_eV": -2.6, "lower_mark_eV": -3.7, "upper_mark_eV": -0.7}, "La 4f": {"electrons_per_atom": 0.2, "centre_eV": -1.99, "lower_mark_eV": -3.1, "upper_mark_eV": -0.6}, "Y 4d": {"electrons_per_atom": 1.9, "centre_eV": -2.42, "lower_mark_eV": -3.7, "upper_mark_eV": -0.7}, "Rh 4d": {"electrons_per_atom": 8.4, "centre_eV": -2.31, "lower_mark_eV": -3.3, "upper_mark_eV": -1.3}}, "states_at_the_fermi_level_per_eV_per_atom": 0.53, "mean_states_per_eV_per_atom_in_ranges_from_the_fermi_level": {"−1.5 to 0 eV": 0.6, "−0.3 to 0 eV": 0.52, "0 to 0.3 eV": 0.47, "0 to 1.5 eV": 0.64}, "shares_at_the_fermi_level_percent": {"Rh 4d": 52, "Y 4d": 21, "La 5d": 11, "La 4f": 1, "the rest": 15}, "states_at_the_fermi_level_per_eV_per_atom_of_its_element": {"La 5d": 0.34, "La 4f": 0.034, "Y 4d": 0.34, "Rh 4d": 0.56}}, "ground_state": {"method": "r²SCAN", "program": "our DFT code", "energy_above_hull_meV_per_atom": 77, "magnetic_order": "none"}, "notes_on_the_results": {"notes": ["Within 1.5 eV of the Fermi level the density of states, per eV and atom and averaged over about 0.1 eV, is highest (1.31) at the lower end of that range. Within 1.5 eV of the Fermi level it is lowest (0.43) at −0.45 eV."]}, "run_times": {"this_property": ["Our DFT code, r²SCAN single point with density of states (6 atoms, 384 k-points, 2,816-point k-mesh for the density of states): 12 s on 16 vCPUs (AMD EPYC)."]}}